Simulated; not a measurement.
{"formula": "CdIn2SiAs4", "space_group": "I-42m", "property": "Pockels effect", "method": {"name": "r²SCAN perturbation theory for χ⁽²⁾, the Raman tensors and the Born charges, and r²SCAN+rVV10 finite displacements for the vibrations at Γ, in a clamped cell at 0 K and at low optical frequency", "program": "The DFT code, with our own scripts for combining those by Veithen, Gonze and Ghosez's formula", "known_error": "The error of these figures isn't known, since our tests against measurement counted no such run."}, "caution": "Some of these results are doubtful; see the notes after them.", "values": {"largest_r_pm_per_V": null, "largest_n3r_pm_per_V": null, "largest_n3r_over_the_permittivity_along_the_field_pm_per_V": null}, "structure": {"cell": {"a": 5.989, "c": 11.532}, "sites": [["Cd", "2a", 0, 0, 0], ["In", "4d", 0, 0.5, 0.25], ["Si", "2b", 0, 0, 0.5], ["As", "8i", 0.2292, 0.2292, 0.3838]], "relaxed_in": "r²SCAN+rVV10", "starting_structure": "a calculated one from the Alexandria database"}, "ground_state": {"method": "r²SCAN+rVV10", "program": "dft", "energy_above_hull_meV_per_atom": 4, "magnetic_order": "none"}, "notes_on_the_results": {"notes": ["This run failed a check, so its figures are only in these notes, as calculated, and aren't given as values. In r²SCAN+rVV10 the least direct gap is only 0.66 eV, which is too small for us to rely on a response of third order. The program's own bound on the numerical error of its third-order response, in r²SCAN, stayed over a quarter of the largest entry on the meshes that were tried.", "The electrons' response keeps r²SCAN's own gap, which is about 0.7 eV on its k-mesh, though a mesh can miss the band edges. The cell is clamped, as above its acoustic resonances, so the part that a piezoelectric strain adds is left out.", "r in pm/V, with its electrons' and its ions' parts in brackets, and x, y and z along a, b and c: r₄₁ = +3.56 (+4.19, −0.64), r₆₃ = +3.52 (+4.20, −0.68), and symmetry gives the rest.", "The largest coefficient for any polarisation of the light and direction of the field is 4.09 pm/V, for light polarised at θ = 54° from z and φ = 45° from x, and a field at θ = 55° from z and φ = 45° from x. The clamped permittivity along that field is 14.8.", "Of that coefficient, taken as positive, the electrons give +4.84 pm/V and the ions −0.75. The ions' largest parts come from the vibrations at 222 cm⁻¹ (−0.41 pm/V, with its kinetic energy 69% on As and 31% on In), 201 cm⁻¹ (−0.17 pm/V, with 77% on As and 14% on Cd) and 377 cm⁻¹ (−0.17 pm/V, with 81% on Si and 19% on As).", "The electrons' refractive index n at low frequency is 3.453 for light polarised across c and 3.455 along it. A field E changes the refractive index n by −n³rE/2.", "The product n³r reaches 169 pm/V, for about the same light and field as r.", "The ratio of n³r to the clamped permittivity along the field reaches 11.4 pm/V, for about the same light and field as r.", "The k-points, the basis and the real-space grids leave an error of up to about 42% of the largest entry of χ⁽²⁾ or of the Raman tensors. That is the program's own bound, whose part from the k-points was 2 to 25 times the true error in our tests.", "The remaining notes are on the crystal's structure and ground state.", "At its size, the gap in r²SCAN+rVV10 is typically 20 to 40% too narrow, by our tests, and can be under half the real one."]}, "run_times": {"this_property": ["r²SCAN DFPT Raman tensors and χ⁽²⁾ with their ground state, 2 runs (8 atoms, 1,200-point k-mesh for the field's response in a reduced basis): 43 min (4×4×4 k-mesh) and 60 min (5×5×5 k-mesh) on 16 vCPUs (AMD EPYC).", "r²SCAN+rVV10 finite-difference Γ-point phonons with their ground state (8 atoms, 200 k-points): 2.2 min on 16 vCPUs (AMD EPYC).", "r²SCAN DFPT permittivity and Born charges with their ground state (8 atoms, 200 k-points, 5,280-point k-mesh for the field's response in a reduced basis): 63 min on 32 vCPUs (Intel Xeon).", "Together these used 62 vCPU-hours."]}}